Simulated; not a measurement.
{"formula": "Cs6MgCl8", "space_group": "Fm-3m", "property": "orbital make-up of the electronic states", "method": {"name": "r²SCAN+rVV10, with Löwdin's projections of the states", "program": "our DFT code", "known_error": "In our tests on 61 crystals, our DFT code and VASP agreed within 0.05 eV on a centre and 1 point on a share nine times in ten, but another choice of orbitals often changes a share by 10 to 60% of itself, and typically moves a centre by 0.1 eV, or by 0.3 for an early metal's d and 0.7 for a metal's p."}, "notes": ["Our DFT code projects the states on free atoms' orbitals, made orthogonal by Löwdin's method, and our own script averages over energy, so counts and shares are approximate.", "A shell's centre is the mean energy of the middle 80% of its filled states, over all its element's atoms, and its marks are the means around their 10% and 90% points. Its count includes its share of the bonds, so a formally empty shell has one too.", "Energies are from the valence-band top, and states are counted down to −17 eV. A shell may have gaps between its marks, so its centre is a mean and needn't be a level. Weight in a distant band can pull a mark far out, and the centre too.", "The shares of the highest filled and the lowest empty state are means over any states that are degenerate with them. Those within 0.3 eV can differ, since a flatter band nearby can outweigh that state.", "The empty d shell of Cs isn't projected on, so the other atoms' shares take in part of that weight.", "These states are calculated without spin–orbit coupling, which would split Cs 5p.", "The remaining notes are on the crystal's structure and ground state.", "The gap of a halide in r²SCAN+rVV10 is typically 25 to 35% too narrow, by our tests."], "caution": "Some of these results are doubtful; see the notes after them.", "values": {"filled_shells": {"Cs 5p": {"electrons_per_atom": 6.0, "centre_eV": -6.14, "lower_mark_eV": -6.4, "upper_mark_eV": -6.0}, "Cl 3p": {"electrons_per_atom": 5.8, "centre_eV": -0.67, "lower_mark_eV": -1.6, "upper_mark_eV": -0.1}}, "shares_within_0.3_eV_of_the_valence_band_top_percent": {"Cl 3p": 97, "the rest": 3}, "shares_within_0.3_eV_of_the_conduction_band_bottom_percent": {"Cl 3p": 1, "the rest": 99}, "shares_of_the_highest_filled_state_percent": {"Cl 3p": 98, "the rest": 2}, "shares_of_the_lowest_empty_state_percent": {"the rest": 100}}, "structure": {"cell": {"a": 13.493}, "sites": [["Cs", "24d", 0, 0.25, 0.25], ["Mg", "4a", 0, 0, 0], ["Cl", "8c", 0.25, 0.25, 0.25], ["Cl", "24e", 0.1908, 0, 0]], "relaxed_in": "r²SCAN+rVV10", "starting_structure": "a calculated one, made by putting other elements into a structure from the Materials Project or the Crystallography Open Database and relaxing it with the learned potential PET-OMat"}, "ground_state": {"method": "r²SCAN+rVV10", "program": "our DFT code", "energy_above_hull_meV_per_atom": 76, "magnetic_order": "none"}, "notes_on_the_results": {"notes": ["The highest energy at which Cs 5p holds most of the states is −5.90 eV, and the next band begins 3.55 eV above that.", "The rest of the states lies in shells that aren't named, such as most elements' outer s, or in no orbital, as between the atoms. At the conduction-band bottom it is so large that the named shells are a poor description. Most metals' empty p shells aren't projected on, so their neighbours' counts and shares take in part of that weight."]}, "run_times": {"this_property": ["Our DFT code, r²SCAN+rVV10 single point with density of states (15 atoms, 4×4×4 k-mesh, 7×7×7 k-mesh for the density of states): 24 s on 16 vCPUs (Intel Xeon)."]}}